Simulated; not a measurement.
{"formula": "LaNiN", "space_group": "P4_2/mmc", "property": "relaxed structure and formation energy", "method": {"name": "r²SCAN", "program": "dft", "known_error": "On compounds other than oxides and halides in our tests, it missed measured formation enthalpies by 0.06 eV per atom and volumes by 1.6% on average. Its competing phases and elements may have used any of our builds. Put on one zero, their energies agreed within 0.13 meV per atom in nine of ten, but about one magnetic run in fifty ended in another state."}, "notes": ["A learned potential took the relaxation's first steps, and DFT finished it. No distortion of lower symmetry was looked for, except any that an order of spins or orbitals brings, so the crystal may be unstable against one.", "The hull is built from a list of measured and predicted phases of these elements, in the same method. Most of those were relaxed by a learned potential and then loosely by DFT, which in a few left the potential's cell as it was.", "In our tests the cohesive energies of 22 transition metals missed by 0.4 eV per atom on average, and a compound carries its elements' errors in proportion.", "The states at the Fermi level are averaged over about 0.1 eV.", "The formation energy is relative to double hcp La, ferromagnetic fcc Ni and N₂ molecules.", "Our list of phases has no other structure of this formula, so none was compared."], "structure": {"cell": {"a": 3.69, "c": 7.244}, "sites": [["La", "2e", 0, 0, 0.25], ["Ni", "2b", 0.5, 0.5, 0], ["N", "2c", 0, 0.5, 0]], "relaxed_in": "r²SCAN", "before_relaxation": {"source": "a calculated one, made by putting other elements into a structure from the Materials Project or the Crystallography Open Database and relaxing it with the learned potential PET-OMat", "space_group": "P4_2/mmc", "cell": {"a": 3.694, "c": 7.312}, "sites": [["La", "2e", 0, 0, 0.25], ["Ni", "2b", 0.5, 0.5, 0], ["N", "2c", 0, 0.5, 0]]}}, "values": {"formation_energy_eV_per_atom": -0.954, "energy_above_hull_meV_per_atom": 89, "cohesive_energy_eV_per_atom": 5.41, "band_gap_eV": 0.0, "states_at_fermi_level_per_eV_per_atom": 0.33, "unenhanced_sommerfeld_coefficient_mJ_per_K2_per_mol_of_atoms": 0.77, "density_g_per_cm3": 7.12, "volume_Å3_per_atom": 16.44, "magnetic_order": "none", "dimensions_of_bonding": 3, "is_polar": false, "nearest_neighbours_Å": {"Ni–N": 1.85, "La–N": 2.59}, "neighbours": {"La": "4 N at 2.59 Å, 8 Ni at 3.18 Å and 6 La (2 at 3.62 and 4 at 3.69 Å) [LaN₄ tetrahedron, angles 91 to 119°]", "Ni": "2 N at 1.85 Å (180° apart) and 8 La at 3.18 Å", "N": "2 Ni at 1.85 Å (180° apart) and 4 La at 2.59 Å [NNi₂La₄ octahedron]"}, "shortest_distances_of_other_pairs_Å": {"Ni–Ni": 3.62}, "lowest_mixture_of_other_formulas": [{"formula": "La2NiN2", "space_group": "I4/mmm", "share_of_atoms": 0.833, "formation_energy_eV_per_atom": -1.252, "structure_is_from": "Alexandria"}, {"formula": "Ni", "share_of_atoms": 0.167}], "energy_above_that_mixture_meV_per_atom": 89}, "notes_on_the_results": {"notes": ["Through its 4 N, La shares edges with 2 La, and corners with 8 La (La–N–La 91 to 180°). That count leaves out Ni.", "No lower state came from starting with parallel or opposed spins. The first, coarse run had moments, which died in the relaxation."]}, "run_times": {"relaxation_and_ground_state": ["r²SCAN single point, 11 runs: from 8 s (6 atoms, 100 k-points, spin-polarised) to 41 s (12 atoms, 192 k-points, spin-polarised, light settings) on 4 vCPUs, summing to 3.0 min.", "r²SCAN relaxation, 2 runs (6 atoms, 384 k-points, spin-polarised, 5 steps): 17 to 29 s each on 4 vCPUs.", "r²SCAN single point with band energies (6 atoms, 432 k-points, bands at 214 k-points): 16 s on 4 vCPUs (Intel Xeon 6975P-C).", "Together these used 16 vCPU-minutes."]}}